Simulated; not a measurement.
{"material": "amorphous Ta₆₆Ge₂₃Ti₁₁ oxide", "family": "optical oxide films and glasses", "design": {"base": "Ta", "second": "Ge", "second_percent": 23, "third": "Ti", "third_percent": 11, "fourth": null, "fourth_percent": 0}, "nominal_atomic_percent": {"Ge": 6.91, "O": 69.97, "Ta": 19.82, "Ti": 3.3}, "method": "One cell of this glass, which learned potentials quenched from the melt and DFT then relaxed. One cell's values scatter about the glass's. Springs kept the hot anions from pairing. So fast a quench leaves more disorder than a real glass has, and the composition may really crystallise or unmix. VASP then calculated the cells in r²SCAN+rVV10 at one k-point, without spin. A cell counts as relaxed if no force is over 0.15 eV/Å. A learned potential proposes how the ions follow a strain or a field, and directions in which it slides are pinned. That can leave one cell's modulus a fifth too high. The moduli are Voigt's averages, an upper bound. Neighbours are counted within 1.32 times the cation's usual distance to its three nearest anions, and their means are over the cations. The mean bond length averages each kind of bond's median. The formation energy is from the elements' crystals and molecules, whose runs had their own cutoff and k-meshes, with no correction. The electrons' responses are plain r²SCAN's. The spectrum is of independent electrons on a finer mesh, with the empty bands raised by HSE06's shift. Tauc's line is fitted where α is 30,000 to 200,000 per cm, and no gap is given where it ends well below the cells' lowest transitions. The index is at 633 nm, from ε∞ in a finite field, with that spectrum's dispersion.", "check_against_measurements": {"summary": "Against measurements on dense films and bulk glasses of oxides and oxynitrides, this method's mean error, and its root-mean-square error in a change, were: density 1% low and 5% (45 cases); Young's modulus 18% low and 21% (29 cases); index 1% high and 3% (34 cases); dielectric constant κ 3% low and 37% (76 cases); Tauc gap 13% low and 23% (31 cases, and 1 with no value). Over amorphous materials of all sorts, they were 1% high and 2% for 50 bond lengths, and 1% high and 13% for 53 coordination numbers. No formation energy or thermal conductivity was compared.", "properties": {"density": {"bar": "met", "least_change_taken_as_resolved": "12%"}, "Young's modulus": {"bar": "missed, with an error in a change of 21% (23% among films), against a bar of 11% and 64% for predicting no change", "least_change_taken_as_resolved": "26%"}, "refractive index": {"bar": "missed, with an error in a change of 4.1% among films, against a bar of 3.5% and 19% for predicting no change", "least_change_taken_as_resolved": "7%"}, "dielectric constant κ": {"bar": "missed, with an error in a change of 37% (45% among films), against a bar of 15% and 90% for predicting no change", "least_change_taken_as_resolved": "57%"}, "Tauc gap": {"bar": "missed, with an error in a change of 23%, against a bar of 9% and 39% for predicting no change", "least_change_taken_as_resolved": "26%"}, "mean bond length": {"bar": "missed, with an error in a change of 2.7% among films, against a bar of 2% and 22% for predicting no change", "least_change_taken_as_resolved": "4%"}, "mean coordination number": {"bar": "missed, with an error in a change of 13% (15% among films), against a bar of 10% and 69% for predicting no change", "least_change_taken_as_resolved": "17%"}}}, "atoms_in_the_cell": {"Ge": 7, "O": 70, "Ta": 20, "Ti": 3}, "density_g_per_cm3": 6.449, "youngs_modulus_gpa": 71.411, "mean_coordination": 5.2, "mean_bond_length_angstrom": 1.907, "formation_energy_ev_per_atom": -2.774, "bulk_modulus_gpa": 50.268, "shear_modulus_gpa": 28.265, "failures": [], "structure_from_the_learned_potential": {"cubic_cell_side_angstrom": 11.196, "positions_angstrom": {"Ge": [[0.581, 1.051, 9.561], [5.205, 2.978, 0.012], [1.862, 9.593, 5.094], [3.024, 10.763, 10.208], [5.107, 6.982, 8.05], [10.453, 6.37, 5.627], [9.268, 1.994, 7.724]], "O": [[9.467, 4.968, 0.986], [1.373, 0.925, 2.982], [3.271, 9.19, 4.144], [5.25, 7.105, 9.781], [9.732, 7.416, 6.856], [5.546, 8.016, 3.7], [1.74, 2.384, 9.401], [0.779, 2.756, 4.875], [9.27, 8.006, 10.646], [0.005, 3.983, 10.535], [10.218, 11.062, 5.706], [1.162, 7.835, 2.081], [1.573, 8.318, 6.198], [8.655, 2.908, 10.808], [7.709, 1.291, 7.913], [6.412, 3.846, 0.926], [0.677, 7.93, 8.685], [7.026, 6.274, 2.059], [5.113, 2.593, 7.575], [6.619, 10.446, 9.223], [5.233, 5.308, 7.702], [8.025, 1.461, 1.809], [10.182, 6.056, 9.181], [7.869, 5.62, 10.398], [10.641, 10.118, 1.603], [3.905, 3.951, 10.511], [0.835, 5.747, 6.204], [4.167, 0.354, 9.182], [1.79, 0.083, 5.634], [0.54, 9.842, 3.981], [7.145, 3.905, 6.231], [1.485, 10.766, 9.388], [5.407, 0.294, 6.549], [10.668, 1.152, 8.254], [7.864, 7.005, 5.08], [10.265, 2.667, 1.816], [6.889, 8.278, 0.203], [10.941, 1.052, 11.089], [3.905, 6.961, 1.248], [2.806, 5.921, 3.775], [9.928, 0.72, 3.414], [9.533, 7.419, 1.872], [1.978, 5.313, 8.741], [1.728, 2.919, 0.917], [4.252, 0.415, 3.601], [8.992, 9.416, 3.601], [5.214, 2.731, 4.81], [2.951, 3.122, 3.321], [3.596, 9.111, 10.407], [7.59, 1.415, 4.793], [8.55, 10.82, 0.191], [7.968, 8.002, 8.52], [10.783, 7.316, 4.249], [7.943, 9.821, 6.184], [0.815, 4.892, 2.791], [6.484, 10.512, 3.968], [5.968, 7.889, 6.864], [1.717, 5.426, 0.448], [3.457, 7.465, 7.796], [2.703, 0.239, 0.596], [5.485, 5.331, 4.784], [9.238, 3.659, 8.276], [9.66, 2.287, 6.022], [9.625, 4.9, 5.241], [3.193, 4.176, 5.948], [6.044, 2.049, 10.018], [4.519, 2.038, 1.298], [7.995, 3.884, 3.312], [4.908, 9.614, 1.444], [9.628, 9.811, 8.975]], "Ta": [[2.038, 4.11, 10.153], [5.661, 0.966, 4.865], [2.199, 6.352, 2.052], [8.13, 9.612, 10.008], [8.231, 6.815, 0.644], [8.455, 3.441, 5.093], [8.134, 3.257, 1.433], [6.552, 6.499, 3.899], [5.857, 0.937, 8.474], [4.851, 9.758, 3.274], [2.041, 4.189, 4.463], [0.362, 0.899, 4.607], [1.708, 6.946, 7.548], [4.878, 8.115, 0.128], [8.649, 10.847, 4.737], [9.384, 4.488, 9.942], [2.731, 1.684, 1.872], [5.095, 3.988, 6.357], [10.622, 8.617, 2.85], [9.807, 0.571, 1.31]], "Ti": [[0.017, 4.072, 1.309], [9.984, 7.813, 8.812], [7.785, 8.116, 6.7]]}}, "structure_relaxed_by_dft": {"cubic_cell_side_angstrom": 11.155, "positions_angstrom": {"Ge": [[0.57, 1.019, 9.524], [5.192, 2.951, 0.008], [1.825, 9.582, 5.11], [3.005, 10.71, 10.227], [5.117, 6.956, 8.01], [10.409, 6.343, 5.586], [9.249, 1.916, 7.637]], "O": [[9.44, 4.969, 0.969], [1.326, 0.99, 3.051], [3.231, 9.174, 4.144], [5.261, 7.084, 9.737], [9.737, 7.414, 6.821], [5.564, 7.973, 3.717], [1.742, 2.341, 9.379], [0.783, 2.805, 4.902], [9.279, 7.981, 10.594], [0.0, 3.941, 10.496], [10.136, 10.942, 5.709], [1.191, 7.866, 2.044], [1.537, 8.279, 6.18], [8.598, 2.908, 10.763], [7.68, 1.237, 7.831], [6.373, 3.869, 0.915], [0.714, 7.889, 8.686], [6.97, 6.3, 1.994], [5.096, 2.574, 7.559], [6.567, 10.373, 9.171], [5.319, 5.278, 7.712], [7.966, 1.507, 1.834], [10.145, 6.027, 9.097], [7.854, 5.591, 10.32], [10.585, 10.114, 1.592], [3.906, 3.925, 10.452], [0.848, 5.7, 6.128], [4.125, 0.352, 9.169], [1.736, 0.109, 5.672], [0.518, 9.832, 3.974], [7.144, 3.842, 6.213], [1.462, 10.679, 9.407], [5.342, 0.273, 6.514], [10.681, 1.115, 8.157], [7.894, 6.954, 5.04], [10.208, 2.68, 1.837], [6.91, 8.281, 0.169], [10.854, 1.079, 11.031], [3.913, 6.916, 1.248], [2.799, 5.954, 3.775], [9.862, 0.731, 3.43], [9.535, 7.377, 1.85], [1.963, 5.263, 8.697], [1.725, 2.899, 0.942], [4.208, 0.425, 3.544], [8.949, 9.365, 3.572], [5.143, 2.738, 4.794], [2.928, 3.153, 3.343], [3.585, 9.056, 10.391], [7.532, 1.426, 4.755], [8.485, 10.814, 0.186], [7.95, 7.972, 8.483], [10.762, 7.273, 4.201], [7.863, 9.776, 6.164], [0.813, 4.903, 2.789], [6.446, 10.484, 3.952], [5.946, 7.86, 6.799], [1.699, 5.399, 0.442], [3.456, 7.388, 7.744], [2.678, 0.218, 0.662], [5.476, 5.318, 4.793], [9.232, 3.585, 8.193], [9.682, 2.207, 5.921], [9.602, 4.846, 5.255], [3.19, 4.224, 5.981], [6.044, 2.012, 9.986], [4.503, 2.036, 1.31], [7.902, 3.99, 3.307], [4.925, 9.573, 1.438], [9.607, 9.786, 8.95]], "Ta": [[2.039, 4.072, 10.121], [5.596, 0.975, 4.833], [2.199, 6.352, 2.045], [8.081, 9.573, 9.982], [8.239, 6.779, 0.618], [8.422, 3.399, 5.036], [8.103, 3.302, 1.419], [6.569, 6.435, 3.872], [5.814, 0.91, 8.432], [4.828, 9.688, 3.27], [2.018, 4.237, 4.498], [0.287, 0.945, 4.682], [1.701, 6.882, 7.514], [4.894, 8.076, 0.136], [8.577, 10.785, 4.705], [9.367, 4.461, 9.843], [2.729, 1.669, 1.951], [5.082, 3.984, 6.353], [10.615, 8.601, 2.82], [9.739, 0.606, 1.315]], "Ti": [[0.052, 4.056, 1.305], [9.989, 7.834, 8.779], [7.767, 8.074, 6.667]]}}, "run_times": ["melt and quench on the learned potential PET-MAD-S 1.6 (with VASP's single points, to correct its pressure), 6 runs (100 to 103 atoms): 5,986 to 12,760 s each on 4 vCPUs (AMD EPYC, Intel Xeon).", "r²SCAN+rVV10 relaxation in VASP, 6 runs (100 to 103 atoms): 808 to 4,603 s each on 16 vCPUs (AMD EPYC, Intel Xeon).", "r²SCAN response to a field in VASP, 4 runs (100 to 103 atoms): 1,434 to 4,194 s each on 16 vCPUs (AMD EPYC, Intel Xeon).", "r²SCAN+rVV10 force constants in VASP, 4 runs (100 to 103 atoms): 1,056 to 1,760 s each on 16 vCPUs (AMD EPYC, Intel Xeon).", "r²SCAN+rVV10 elastic constants in VASP, 6 runs (100 to 103 atoms): 1,751 to 3,271 s each on 16 vCPUs (AMD EPYC, Intel Xeon).", "HSE06 levels in VASP, 4 runs (100 to 103 atoms): 310 to 431 s each on 16 vCPUs (AMD EPYC).", "r²SCAN optical spectrum in VASP, 4 runs (100 to 103 atoms): 807 to 1,716 s each on 16 vCPUs (AMD EPYC, Intel Xeon)."]}